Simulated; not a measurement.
{"formula": "La2Ir5B4", "space_group": "Fmmm", "property": "relaxed structure and formation energy", "method": {"name": "r²SCAN", "program": "our DFT code", "known_error": "On alloys and other crystals with few anions or none in our tests, it missed measured formation enthalpies by 0.05 eV per atom and volumes by 1.5% on average. Its competing phases and elements may have used any of our builds. Put on one zero, their energies agreed within 0.13 meV per atom in nine of ten, but about one magnetic run in fifty ended in another state."}, "notes": ["A learned potential took the relaxation's first steps, and DFT finished it. No distortion of lower symmetry was looked for, except any that an order of spins or orbitals brings, so the crystal may be unstable against one.", "The values with spin–orbit coupling rest on a further run, with no atom moved. All the others leave it out. In our tests on six compounds, our DFT code and VASP differed by 0.01 eV per atom on average in the coupling's effect on the formation energy.", "The hull is built from a list of measured and predicted phases of these elements, in the same method. Most of those were relaxed by a learned potential and then loosely by DFT, which in a few left the potential's cell as it was.", "In our tests the cohesive energies of 22 transition metals missed by 0.4 eV per atom on average, and a compound carries its elements' errors in proportion.", "The states at the Fermi level are averaged over about 0.1 eV.", "A label such as Ir1 counts that element's sites, in the structure's order.", "The formation energy is relative to double hcp La, fcc Ir and α-rhombohedral B.", "Our list of phases has no other structure of this formula, so none was compared."], "structure": {"cell": {"a": 5.558, "b": 10.099, "c": 11.354}, "sites": [["La", "8i", 0, 0, 0.3585], ["Ir", "4a", 0, 0, 0], ["Ir", "8e", 0.25, 0.25, 0], ["Ir", "8f", 0.25, 0.25, 0.25], ["B", "16m", 0, 0.1615, 0.1299]], "relaxed_in": "r²SCAN", "before_relaxation": {"source": "a calculated one, made by putting other elements into a structure from the Materials Project or the Crystallography Open Database and relaxing it with the learned potential PET-OMat", "space_group": "Fmmm", "cell": {"a": 5.569, "b": 10.111, "c": 11.423}, "sites": [["La", "8i", 0, 0, 0.3592], ["Ir", "4a", 0, 0, 0], ["Ir", "8e", 0.25, 0.25, 0], ["Ir", "8f", 0.25, 0.25, 0.25], ["B", "16m", 0, 0.1591, 0.1307]]}}, "values": {"formation_energy_eV_per_atom": -0.805, "energy_above_hull_meV_per_atom": 0, "cohesive_energy_eV_per_atom": 7.01, "band_gap_eV": 0.0, "states_at_fermi_level_per_eV_per_atom": 0.26, "unenhanced_sommerfeld_coefficient_mJ_per_K2_per_mol_of_atoms": 0.62, "density_g_per_cm3": 13.36, "volume_Å3_per_atom": 14.48, "magnetic_order": "none", "formation_energy_with_spin_orbit_eV_per_atom": -0.789, "band_gap_with_spin_orbit_eV": 0.0, "states_at_fermi_level_with_spin_orbit_per_eV_per_atom": 0.28, "dimensions_of_bonding": 3, "is_polar": false, "nearest_neighbours_Å": {"Ir–B": 2.14, "La–B": 3.07}, "neighbours": {"La": "8 B (2 at 3.07, 4 at 3.22 and 2 at 3.42 Å), 10 Ir (4 at 3.13, 2 at 3.21 and 4 at 3.30 Å) and 3 La (1 at 3.21 and 2 at 3.71 Å)", "Ir1": "4 B at 2.20 Å, 4 Ir at 2.88 Å and 4 La at 3.21 Å", "Ir2": "4 B at 2.21 Å, 6 Ir (2 at 2.78, 2 at 2.84 and 2 at 2.88 Å) and 4 La at 3.30 Å", "Ir3": "4 B at 2.14 Å, 4 Ir (2 at 2.78 and 2 at 2.84 Å) and 4 La at 3.13 Å", "B": "5 Ir (2 at 2.14, 1 at 2.20 and 2 at 2.21 Å) and 3 La (1 at 3.07 and 2 at 3.22 Å)"}, "lowest_mixture_of_other_formulas": [{"formula": "LaIr2B2", "space_group": "Fddd", "share_of_atoms": 0.606, "formation_energy_eV_per_atom": -0.848, "structure_is_by_analogy": true}, {"formula": "La2Ir9B6", "space_group": "P6/mmm", "share_of_atoms": 0.258, "formation_energy_eV_per_atom": -0.662, "structure_is_from": "Alexandria"}, {"formula": "La2Ir5B2", "space_group": "R-3m", "share_of_atoms": 0.136, "formation_energy_eV_per_atom": -0.771, "structure_is_by_analogy": true}], "energy_above_that_mixture_meV_per_atom": -15}, "notes_on_the_results": {"notes": ["The relaxed crystal is itself among the listed phases, one built by analogy with a form of La₂Rh₅B₄.", "No lower state came from starting with parallel or opposed spins."]}, "run_times": {"relaxation_and_ground_state": ["The learned potential PET-MAD, first guess at the structure, which DFT may not use (11 atoms): 10 s on 4 vCPUs (AMD EPYC).", "Our DFT code, r²SCAN single point, 6 runs (11 atoms): from 10 s (240 k-points, light settings) to 23 s (240 k-points, spin-polarised, light settings) on 4 vCPUs (AMD EPYC), summing to 1.8 min.", "Our DFT code, r²SCAN single point, 5 runs: from 11 s (11 atoms, 640 k-points) to 14 s (22 atoms, 120 k-points, spin-polarised, light settings) on 16 vCPUs (AMD EPYC), summing to 66 s.", "Our DFT code, r²SCAN relaxation (11 atoms, 256 k-points, 5 steps): 12 s on 16 vCPUs (AMD EPYC).", "Our DFT code, r²SCAN single point with band energies (11 atoms, 7×7×7 k-mesh, bands at 258 k-points): 13 s on 16 vCPUs (AMD EPYC).", "Our DFT code, r²SCAN single point with density of states (11 atoms, 162 k-points, 1,296-point k-mesh for the density of states): 10 s on 16 vCPUs (AMD EPYC).", "Our DFT code, r²SCAN+SOC single point with density of states (11 atoms, 162 k-points, 1,296-point k-mesh for the density of states): 37 s on 16 vCPUs (AMD EPYC).", "Together these used 45 vCPU-minutes."]}}